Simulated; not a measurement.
{"material": "monolayer antimonene on Bi(0001)", "family": "contacts to monolayer semiconductors", "design": {"channel": "antimonene", "contact": "Bi", "face": null}, "system": "monolayer antimonene on Bi(0001)", "channel": "antimonene", "contact": "Bi", "contact_structure": "arsenic type", "contact_face": "(0001)", "method": "One unstrained sheet on a slab of the contact, relaxed in r²SCAN+rVV10 by our DFT code, with 0.1 eV of Gaussian smearing, from a structure that the learned potential PET-MAD had chosen and relaxed. The free sheet's HSE06 band edges, with spin–orbit shifts from r²SCAN in VASP, are placed by the electrostatic potential at the sheet's innermost atoms. The values are the cells' weighted mean.", "check_against_measurements": {"summary": "Against published spectra of 18 monolayers on clean conductors (such as those of Bruix et al.), hole barriers were 0.20 eV off (root mean square, and 0.64 at worst), and the change from one channel to another 0.13 eV off, while three monolayer transistors' electron barriers (Xing et al. and Liu et al.) were 0.16 to 0.63 eV under the calculated ones. The change from one contact to another is much less sure: in those spectra it was 0.23 eV off, no better than predicting no change (0.20), and in devices, mostly of thicker flakes that were calculated as one sheet, it was 0.34 eV off against 0.42, a gain that rests on one laboratory's series, with only 5 of 14 large calculated changes measured at half their size or more. One more measured contact gave no result, as its relaxation didn't settle. A later comparison, with one spectrum each of MoSSe, WSSe, PtTe₂, phosphorene, arsenene and PbI₂ (such as that of Sakano et al.), was worse: their hole barriers were 0.38 eV off (0.73 for phosphorene), and a change of channel 0.41 eV, against 0.73 for predicting none. Beyond those, only the dichalcogenides of Mo and W, PtSe₂, InSe and GaSe were compared. The other properties, the metallic compounds and most of the other contacts weren't.", "properties": {"electron barrier": {"bar": "missed, with an error of 0.23 eV in a change of contact in spectra, against 0.20 for predicting no change, though it met the bar in devices and, over all the spectra, for a change of channel", "least_change_taken_as_resolved": "0.45 eV"}, "hole barrier": {"bar": "missed, with an error of 0.23 eV in a change of contact in spectra, against 0.20 for predicting no change, though it met the bar in devices and, over all the spectra, for a change of channel", "least_change_taken_as_resolved": "0.45 eV"}}, "failed": {"a barrier's change between two contacts, against spectra": "an error in a change of 0.23 eV, against a bar of 0.40 and 0.20 for predicting no change, though it beat that against devices"}}, "limits": "This is an ideal, clean and static contact to an undoped sheet, unlike a metal that is evaporated straight onto one. The free sheet's edges are moved rigidly, which leaves out the contact's screening of the gap and the mixing of their states. Barriers read from transistors can be far lower. Only pure Fe, Co and Ni have spin, and no charge density wave is looked for, though a contact's free top layer can relax into one. The sheet can shift one thin slab's work function by up to about 0.3 eV.", "definitions": "The electron barrier is the sheet's conduction edge less the Fermi level, and the hole barrier the Fermi level less its valence edge. The spacing is between the two facing planes of atoms. The work of separation parts the two without letting either relax.", "free_sheet": {"structure": "buckled honeycomb", "lattice_A": [4.071, 4.071], "ionisation_energy_eV": 4.9, "electron_affinity_eV": 3.431}, "values": {"electron_barrier_eV": 0.537, "hole_barrier_eV": 0.933, "work_function_of_slab_underside_eV": 4.057, "vacuum_level_change_on_adding_sheet_eV": -0.072, "rigid_work_of_separation_J_per_m2": 0.326, "spacing_between_outer_planes_A": 3.089}, "cells": [{"contact_thickness": "6 planes", "contact_strains": [-0.0008, -0.0008], "area_A2": 229.6, "weight": 0.5, "values": {"electron_barrier_eV": 0.524, "hole_barrier_eV": 0.945, "work_function_of_slab_underside_eV": 4.042, "vacuum_level_change_on_adding_sheet_eV": -0.07, "rigid_work_of_separation_J_per_m2": 0.324, "spacing_between_outer_planes_A": 3.095}, "largest_force_eV_per_A": 0.015, "structure_from_learned_potential": {"cell_A": [[16.283, 0.0, 0.0], [-8.141, 14.101, 0.0], [0.0, 0.0, 29.261]], "symbols": ["Sb", "Sb", "Sb", "Sb", "Sb", "Sb", "Sb", "Sb", "Sb", "Sb", "Sb", "Sb", "Sb", "Sb", "Sb", "Sb", "Sb", "Sb", "Sb", "Sb", "Sb", "Sb", "Sb", "Sb", "Sb", "Sb", "Sb", "Sb", "Sb", "Sb", "Sb", "Sb", "Bi", "Bi", "Bi", "Bi", "Bi", "Bi", "Bi", "Bi", "Bi", "Bi", "Bi", "Bi", "Bi", "Bi", "Bi", "Bi", "Bi", "Bi", "Bi", "Bi", "Bi", "Bi", "Bi", "Bi", "Bi", "Bi", "Bi", "Bi", "Bi", "Bi", "Bi", "Bi", "Bi", "Bi", "Bi", "Bi", "Bi", "Bi", "Bi", "Bi", "Bi", "Bi", "Bi", "Bi", "Bi", "Bi", "Bi", "Bi", "Bi", "Bi", "Bi", "Bi", "Bi", "Bi", "Bi", "Bi", "Bi", "Bi", "Bi", "Bi", "Bi", "Bi", "Bi", "Bi", "Bi", "Bi", "Bi", "Bi", "Bi", "Bi", "Bi", "Bi", "Bi", "Bi", "Bi", "Bi", "Bi", "Bi"], "positions_A": [[13.355, 0.005, 19.897], [15.281, 1.229, 21.663], [11.123, 3.573, 19.812], [13.189, 4.543, 21.544], [9.102, 7.16, 20.331], [11.159, 8.058, 22.126], [7.263, 10.636, 20.415], [9.148, 11.814, 22.261], [17.419, -0.148, 20.338], [19.493, 1.221, 21.775], [15.305, 3.489, 19.892], [17.332, 4.665, 21.556], [13.068, 7.07, 20.194], [15.282, 8.075, 21.707], [11.144, 10.52, 20.647], [13.377, 11.696, 22.018], [21.362, -0.204, 20.144], [23.517, 1.15, 21.466], [19.366, 3.444, 19.942], [21.381, 4.704, 21.557], [17.257, 7.016, 19.903], [19.251, 8.252, 21.562], [15.141, 10.466, 20.115], [17.314, 11.741, 21.489], [25.434, -0.08, 19.726], [27.452, 1.159, 21.36], [23.371, 3.533, 19.846], [25.375, 4.591, 21.601], [21.412, 7.136, 20.036], [23.263, 8.232, 21.95], [19.394, 10.578, 19.891], [21.276, 11.868, 21.666], [-0.079, 0.005, 16.959], [4.366, 1.127, 16.935], [1.228, 4.352, 16.955], [-1.846, 7.61, 16.942], [-5.009, 10.87, 17.005], [8.79, 2.167, 16.864], [5.646, 5.377, 16.928], [2.504, 8.673, 16.926], [-0.608, 11.998, 16.906], [13.14, 3.235, 16.879], [10.058, 6.454, 16.926], [6.85, 9.718, 16.96], [3.704, 13.004, 16.864], [4.379, 10.447, 15.307], [8.748, 11.556, 15.404], [13.754, 0.697, 15.282], [10.665, 3.979, 15.255], [7.529, 7.201, 15.353], [-3.168, 12.679, 15.361], [1.823, 1.816, 15.363], [-1.247, 5.084, 15.321], [-4.369, 8.344, 15.379], [1.231, 13.752, 15.228], [6.255, 2.885, 15.289], [3.127, 6.123, 15.335], [0.006, 9.432, 15.33], [6.262, 12.293, 12.81], [-5.636, 13.378, 12.81], [-0.626, 2.531, 12.81], [12.525, 5.785, 12.81], [9.394, 9.039, 12.81], [6.889, 0.362, 12.81], [3.758, 3.616, 12.81], [0.626, 6.87, 12.81], [-2.505, 10.124, 12.81], [11.272, 1.446, 12.81], [8.141, 4.7, 12.81], [5.01, 7.954, 12.81], [1.879, 11.208, 12.81], [2.505, 8.678, 11.208], [6.889, 9.762, 11.208], [3.758, 13.016, 11.208], [8.768, 2.169, 11.208], [5.636, 5.424, 11.208], [-5.01, 10.847, 11.208], [0.0, 0.0, 11.208], [13.151, 3.254, 11.208], [10.02, 6.508, 11.208], [-0.626, 11.932, 11.208], [4.384, 1.085, 11.208], [1.252, 4.339, 11.208], [-1.879, 7.593, 11.208], [4.384, 10.485, 8.613], [8.768, 11.57, 8.613], [13.778, 0.723, 8.613], [10.646, 3.977, 8.613], [7.515, 7.231, 8.613], [-3.131, 12.655, 8.613], [1.879, 1.808, 8.613], [-1.252, 5.062, 8.613], [-4.384, 8.316, 8.613], [1.252, 13.74, 8.613], [6.262, 2.892, 8.613], [3.131, 6.147, 8.613], [0.0, 9.401, 8.613], [0.626, 6.87, 7.0], [5.01, 7.954, 7.0], [1.879, 11.208, 7.0], [6.889, 0.362, 7.0], [3.758, 3.616, 7.0], [9.394, 9.039, 7.0], [6.262, 12.293, 7.0], [11.272, 1.446, 7.0], [8.141, 4.7, 7.0], [-2.505, 10.124, 7.0], [-5.636, 13.378, 7.0], [-0.626, 2.531, 7.0], [12.525, 5.785, 7.0]]}, "structure_after_dft": {"cell_A": [[16.283, 0.0, 0.0], [-8.141, 14.101, 0.0], [0.0, 0.0, 29.261]], "symbols": ["Sb", "Sb", "Sb", "Sb", "Sb", "Sb", "Sb", "Sb", "Sb", "Sb", "Sb", "Sb", "Sb", "Sb", "Sb", "Sb", "Sb", "Sb", "Sb", "Sb", "Sb", "Sb", "Sb", "Sb", "Sb", "Sb", "Sb", "Sb", "Sb", "Sb", "Sb", "Sb", "Bi", "Bi", "Bi", "Bi", "Bi", "Bi", "Bi", "Bi", "Bi", "Bi", "Bi", "Bi", "Bi", "Bi", "Bi", "Bi", "Bi", "Bi", "Bi", "Bi", "Bi", "Bi", "Bi", "Bi", "Bi", "Bi", "Bi", "Bi", "Bi", "Bi", "Bi", "Bi", "Bi", "Bi", "Bi", "Bi", "Bi", "Bi", "Bi", "Bi", "Bi", "Bi", "Bi", "Bi", "Bi", "Bi", "Bi", "Bi", "Bi", "Bi", "Bi", "Bi", "Bi", "Bi", "Bi", "Bi", "Bi", "Bi", "Bi", "Bi", "Bi", "Bi", "Bi", "Bi", "Bi", "Bi", "Bi", "Bi", "Bi", "Bi", "Bi", "Bi", "Bi", "Bi", "Bi", "Bi", "Bi", "Bi"], "positions_A": [[13.398, -0.001, 19.786], [15.271, 1.245, 21.578], [11.109, 3.599, 19.657], [13.185, 4.537, 21.394], [9.085, 7.19, 20.308], [11.154, 8.021, 22.098], [7.283, 10.653, 20.432], [9.152, 11.835, 22.27], [17.429, -0.158, 20.331], [19.517, 1.239, 21.685], [15.318, 3.472, 19.785], [17.34, 4.664, 21.424], [13.04, 7.089, 20.13], [15.288, 8.057, 21.607], [11.13, 10.508, 20.686], [13.405, 11.689, 21.947], [21.34, -0.244, 20.056], [23.516, 1.138, 21.287], [19.381, 3.433, 19.835], [21.379, 4.709, 21.427], [17.243, 7.01, 19.79], [19.239, 8.245, 21.44], [15.124, 10.437, 20.032], [17.317, 11.742, 21.339], [25.438, -0.099, 19.558], [27.455, 1.167, 21.166], [23.36, 3.542, 19.715], [25.369, 4.575, 21.466], [21.419, 7.165, 19.949], [23.229, 8.227, 21.906], [19.414, 10.578, 19.788], [21.258, 11.886, 21.575], [-0.076, 0.015, 16.935], [4.368, 1.142, 16.898], [1.231, 4.364, 16.878], [-1.822, 7.609, 16.918], [-4.991, 10.878, 16.988], [8.798, 2.18, 16.828], [5.627, 5.378, 16.872], [2.516, 8.653, 16.864], [-0.617, 12.002, 16.87], [13.155, 3.226, 16.837], [10.082, 6.451, 16.934], [6.848, 9.71, 16.964], [3.696, 12.989, 16.852], [4.403, 10.454, 15.268], [8.752, 11.548, 15.39], [13.75, 0.682, 15.242], [10.671, 3.989, 15.215], [7.554, 7.204, 15.338], [-3.168, 12.683, 15.308], [1.826, 1.805, 15.306], [-1.258, 5.091, 15.258], [-4.362, 8.346, 15.36], [1.241, 13.754, 15.191], [6.263, 2.88, 15.234], [3.132, 6.124, 15.242], [0.012, 9.437, 15.282], [6.262, 12.293, 12.824], [-5.636, 13.378, 12.824], [-0.626, 2.531, 12.824], [12.525, 5.785, 12.824], [9.394, 9.039, 12.824], [6.889, 0.362, 12.824], [3.758, 3.616, 12.824], [0.626, 6.87, 12.824], [-2.505, 10.124, 12.824], [11.272, 1.446, 12.824], [8.141, 4.7, 12.824], [5.01, 7.954, 12.824], [1.879, 11.208, 12.824], [2.505, 8.678, 11.216], [6.889, 9.762, 11.216], [3.758, 13.016, 11.216], [8.768, 2.169, 11.216], [5.636, 5.424, 11.216], [-5.01, 10.847, 11.216], [0.0, 0.0, 11.216], [13.151, 3.254, 11.216], [10.02, 6.508, 11.216], [-0.626, 11.932, 11.216], [4.384, 1.085, 11.216], [1.252, 4.339, 11.216], [-1.879, 7.593, 11.216], [4.384, 10.485, 8.756], [8.768, 11.57, 8.756], [13.778, 0.723, 8.756], [10.646, 3.977, 8.756], [7.515, 7.231, 8.756], [-3.131, 12.655, 8.756], [1.879, 1.808, 8.756], [-1.252, 5.062, 8.756], [-4.384, 8.316, 8.756], [1.252, 13.74, 8.756], [6.262, 2.892, 8.756], [3.131, 6.147, 8.756], [0.0, 9.401, 8.756], [0.626, 6.87, 7.141], [5.01, 7.954, 7.141], [1.879, 11.208, 7.141], [6.889, 0.362, 7.141], [3.758, 3.616, 7.141], [9.394, 9.039, 7.141], [6.262, 12.293, 7.141], [11.272, 1.446, 7.141], [8.141, 4.7, 7.141], [-2.505, 10.124, 7.141], [-5.636, 13.378, 7.141], [-0.626, 2.531, 7.141], [12.525, 5.785, 7.141]]}}, {"contact_thickness": "8 planes", "contact_strains": [-0.0008, -0.0008], "area_A2": 229.6, "weight": 0.5, "values": {"electron_barrier_eV": 0.549, "hole_barrier_eV": 0.92, "work_function_of_slab_underside_eV": 4.072, "vacuum_level_change_on_adding_sheet_eV": -0.075, "rigid_work_of_separation_J_per_m2": 0.328, "spacing_between_outer_planes_A": 3.083}, "largest_force_eV_per_A": 0.013, "structure_from_learned_potential": {"cell_A": [[16.283, 0.0, 0.0], [-8.141, 14.101, 0.0], [0.0, 0.0, 33.386]], "symbols": ["Sb", "Sb", "Sb", "Sb", "Sb", "Sb", "Sb", "Sb", "Sb", "Sb", "Sb", "Sb", "Sb", "Sb", "Sb", "Sb", "Sb", "Sb", "Sb", "Sb", "Sb", "Sb", "Sb", "Sb", "Sb", "Sb", "Sb", "Sb", "Sb", "Sb", "Sb", "Sb", "Bi", "Bi", "Bi", "Bi", "Bi", "Bi", "Bi", "Bi", "Bi", "Bi", "Bi", "Bi", "Bi", "Bi", "Bi", "Bi", "Bi", "Bi", "Bi", "Bi", "Bi", "Bi", "Bi", "Bi", "Bi", "Bi", "Bi", "Bi", "Bi", "Bi", "Bi", "Bi", "Bi", "Bi", "Bi", "Bi", "Bi", "Bi", "Bi", "Bi", "Bi", "Bi", "Bi", "Bi", "Bi", "Bi", "Bi", "Bi", "Bi", "Bi", "Bi", "Bi", "Bi", "Bi", "Bi", "Bi", "Bi", "Bi", "Bi", "Bi", "Bi", "Bi", "Bi", "Bi", "Bi", "Bi", "Bi", "Bi", "Bi", "Bi", "Bi", "Bi", "Bi", "Bi", "Bi", "Bi", "Bi", "Bi", "Bi", "Bi", "Bi", "Bi", "Bi", "Bi", "Bi", "Bi", "Bi", "Bi", "Bi", "Bi", "Bi", "Bi", "Bi", "Bi", "Bi", "Bi", "Bi", "Bi", "Bi", "Bi", "Bi", "Bi", "Bi", "Bi"], "positions_A": [[13.358, 0.019, 24.035], [15.288, 1.237, 25.8], [11.126, 3.583, 23.956], [13.192, 4.553, 25.688], [9.105, 7.17, 24.463], [11.16, 8.071, 26.258], [7.266, 10.65, 24.542], [9.154, 11.824, 26.386], [17.427, -0.132, 24.47], [19.499, 1.231, 25.916], [15.309, 3.502, 24.036], [17.337, 4.673, 25.702], [13.074, 7.078, 24.334], [15.284, 8.083, 25.852], [11.152, 10.531, 24.775], [13.381, 11.704, 26.154], [21.37, -0.192, 24.284], [23.523, 1.16, 25.612], [19.371, 3.456, 24.086], [21.386, 4.717, 25.701], [17.26, 7.024, 24.049], [19.255, 8.262, 25.706], [15.149, 10.472, 24.257], [17.321, 11.746, 25.633], [25.439, -0.071, 23.873], [27.459, 1.17, 25.504], [23.374, 3.541, 23.99], [25.377, 4.606, 25.741], [21.412, 7.146, 24.175], [23.268, 8.249, 26.08], [19.397, 10.586, 24.031], [21.283, 11.879, 25.8], [-0.077, 0.007, 21.1], [4.366, 1.13, 21.077], [1.229, 4.353, 21.098], [-1.844, 7.612, 21.083], [-5.008, 10.871, 21.141], [8.791, 2.17, 21.014], [5.647, 5.38, 21.073], [2.504, 8.675, 21.072], [-0.608, 12.0, 21.05], [13.142, 3.235, 21.027], [10.06, 6.456, 21.068], [6.851, 9.719, 21.1], [3.703, 13.005, 21.013], [4.378, 10.449, 19.448], [8.747, 11.558, 19.539], [13.753, 0.697, 19.423], [10.667, 3.978, 19.398], [7.531, 7.201, 19.491], [-3.166, 12.683, 19.497], [1.823, 1.819, 19.499], [-1.247, 5.084, 19.461], [-4.366, 8.344, 19.514], [1.232, 13.756, 19.371], [6.258, 2.889, 19.43], [3.128, 6.126, 19.475], [0.008, 9.436, 19.469], [6.262, 12.293, 16.953], [-5.636, 13.378, 16.953], [-0.626, 2.531, 16.953], [12.525, 5.785, 16.953], [9.394, 9.039, 16.953], [6.889, 0.362, 16.953], [3.758, 3.616, 16.953], [0.626, 6.87, 16.953], [-2.505, 10.124, 16.953], [11.272, 1.446, 16.953], [8.141, 4.7, 16.953], [5.01, 7.954, 16.953], [1.879, 11.208, 16.953], [2.505, 8.678, 15.35], [6.889, 9.762, 15.35], [3.758, 13.016, 15.35], [8.768, 2.169, 15.35], [5.636, 5.424, 15.35], [-5.01, 10.847, 15.35], [0.0, 0.0, 15.35], [13.151, 3.254, 15.35], [10.02, 6.508, 15.35], [-0.626, 11.932, 15.35], [4.384, 1.085, 15.35], [1.252, 4.339, 15.35], [-1.879, 7.593, 15.35], [4.384, 10.485, 12.806], [8.768, 11.57, 12.806], [13.778, 0.723, 12.806], [10.646, 3.977, 12.806], [7.515, 7.231, 12.806], [-3.131, 12.655, 12.806], [1.879, 1.808, 12.806], [-1.252, 5.062, 12.806], [-4.384, 8.316, 12.806], [1.252, 13.74, 12.806], [6.262, 2.892, 12.806], [3.131, 6.147, 12.806], [0.0, 9.401, 12.806], [0.626, 6.87, 11.203], [5.01, 7.954, 11.203], [1.879, 11.208, 11.203], [6.889, 0.362, 11.203], [3.758, 3.616, 11.203], [9.394, 9.039, 11.203], [6.262, 12.293, 11.203], [11.272, 1.446, 11.203], [8.141, 4.7, 11.203], [-2.505, 10.124, 11.203], [-5.636, 13.378, 11.203], [-0.626, 2.531, 11.203], [12.525, 5.785, 11.203], [2.505, 8.678, 8.616], [6.889, 9.762, 8.616], [3.758, 13.016, 8.616], [8.768, 2.169, 8.616], [5.636, 5.424, 8.616], [-5.01, 10.847, 8.616], [0.0, 0.0, 8.616], [13.151, 3.254, 8.616], [10.02, 6.508, 8.616], [-0.626, 11.932, 8.616], [4.384, 1.085, 8.616], [1.252, 4.339, 8.616], [-1.879, 7.593, 8.616], [-1.252, 5.062, 7.0], [3.131, 6.147, 7.0], [0.0, 9.401, 7.0], [-3.131, 12.655, 7.0], [1.879, 1.808, 7.0], [7.515, 7.231, 7.0], [4.384, 10.485, 7.0], [1.252, 13.74, 7.0], [6.262, 2.892, 7.0], [-4.384, 8.316, 7.0], [8.768, 11.57, 7.0], [13.778, 0.723, 7.0], [10.646, 3.977, 7.0]]}, "structure_after_dft": {"cell_A": [[16.283, 0.0, 0.0], [-8.141, 14.101, 0.0], [0.0, 0.0, 33.386]], "symbols": ["Sb", "Sb", "Sb", "Sb", "Sb", "Sb", "Sb", "Sb", "Sb", "Sb", "Sb", "Sb", "Sb", "Sb", "Sb", "Sb", "Sb", "Sb", "Sb", "Sb", "Sb", "Sb", "Sb", "Sb", "Sb", "Sb", "Sb", "Sb", "Sb", "Sb", "Sb", "Sb", "Bi", "Bi", "Bi", "Bi", "Bi", "Bi", "Bi", "Bi", "Bi", "Bi", "Bi", "Bi", "Bi", "Bi", "Bi", "Bi", "Bi", "Bi", "Bi", "Bi", "Bi", "Bi", "Bi", "Bi", "Bi", "Bi", "Bi", "Bi", "Bi", "Bi", "Bi", "Bi", "Bi", "Bi", "Bi", "Bi", "Bi", "Bi", "Bi", "Bi", "Bi", "Bi", "Bi", "Bi", "Bi", "Bi", "Bi", "Bi", "Bi", "Bi", "Bi", "Bi", "Bi", "Bi", "Bi", "Bi", "Bi", "Bi", "Bi", "Bi", "Bi", "Bi", "Bi", "Bi", "Bi", "Bi", "Bi", "Bi", "Bi", "Bi", "Bi", "Bi", "Bi", "Bi", "Bi", "Bi", "Bi", "Bi", "Bi", "Bi", "Bi", "Bi", "Bi", "Bi", "Bi", "Bi", "Bi", "Bi", "Bi", "Bi", "Bi", "Bi", "Bi", "Bi", "Bi", "Bi", "Bi", "Bi", "Bi", "Bi", "Bi", "Bi", "Bi", "Bi"], "positions_A": [[13.403, 0.012, 23.867], [15.276, 1.256, 25.663], [11.114, 3.611, 23.743], [13.189, 4.547, 25.484], [9.093, 7.204, 24.397], [11.157, 8.031, 26.196], [7.286, 10.664, 24.515], [9.152, 11.847, 26.355], [17.438, -0.143, 24.42], [19.525, 1.252, 25.778], [15.323, 3.486, 23.873], [17.346, 4.673, 25.515], [13.044, 7.102, 24.226], [15.294, 8.064, 25.705], [11.136, 10.515, 24.782], [13.413, 11.7, 26.037], [21.349, -0.23, 24.15], [23.526, 1.151, 25.381], [19.388, 3.443, 23.924], [21.384, 4.721, 25.517], [17.246, 7.02, 23.882], [19.245, 8.255, 25.53], [15.132, 10.442, 24.126], [17.323, 11.751, 25.431], [25.441, -0.091, 23.647], [27.461, 1.176, 25.251], [23.366, 3.552, 23.805], [25.376, 4.589, 25.554], [21.422, 7.175, 24.034], [23.232, 8.24, 25.99], [19.416, 10.587, 23.874], [21.262, 11.899, 25.656], [-0.078, 0.013, 21.038], [4.369, 1.143, 21.0], [1.232, 4.366, 20.978], [-1.819, 7.609, 21.02], [-4.99, 10.877, 21.092], [8.8, 2.183, 20.926], [5.63, 5.377, 20.974], [2.518, 8.656, 20.965], [-0.616, 12.007, 20.973], [13.158, 3.224, 20.935], [10.088, 6.449, 21.036], [6.848, 9.708, 21.065], [3.697, 12.989, 20.949], [4.406, 10.453, 19.367], [8.753, 11.546, 19.494], [13.752, 0.68, 19.341], [10.675, 3.991, 19.314], [7.559, 7.203, 19.442], [-3.169, 12.684, 19.412], [1.825, 1.804, 19.41], [-1.256, 5.093, 19.359], [-4.359, 8.347, 19.462], [1.241, 13.755, 19.29], [6.263, 2.88, 19.335], [3.135, 6.126, 19.345], [0.014, 9.441, 19.387], [6.262, 12.293, 16.932], [-5.636, 13.378, 16.932], [-0.626, 2.531, 16.932], [12.525, 5.785, 16.932], [9.394, 9.039, 16.932], [6.889, 0.362, 16.932], [3.758, 3.616, 16.932], [0.626, 6.87, 16.932], [-2.505, 10.124, 16.932], [11.272, 1.446, 16.932], [8.141, 4.7, 16.932], [5.01, 7.954, 16.932], [1.879, 11.208, 16.932], [2.505, 8.678, 15.321], [6.889, 9.762, 15.321], [3.758, 13.016, 15.321], [8.768, 2.169, 15.321], [5.636, 5.424, 15.321], [-5.01, 10.847, 15.321], [0.0, 0.0, 15.321], [13.151, 3.254, 15.321], [10.02, 6.508, 15.321], [-0.626, 11.932, 15.321], [4.384, 1.085, 15.321], [1.252, 4.339, 15.321], [-1.879, 7.593, 15.321], [4.384, 10.485, 12.89], [8.768, 11.57, 12.89], [13.778, 0.723, 12.89], [10.646, 3.977, 12.89], [7.515, 7.231, 12.89], [-3.131, 12.655, 12.89], [1.879, 1.808, 12.89], [-1.252, 5.062, 12.89], [-4.384, 8.316, 12.89], [1.252, 13.74, 12.89], [6.262, 2.892, 12.89], [3.131, 6.147, 12.89], [0.0, 9.401, 12.89], [0.626, 6.87, 11.282], [5.01, 7.954, 11.282], [1.879, 11.208, 11.282], [6.889, 0.362, 11.282], [3.758, 3.616, 11.282], [9.394, 9.039, 11.282], [6.262, 12.293, 11.282], [11.272, 1.446, 11.282], [8.141, 4.7, 11.282], [-2.505, 10.124, 11.282], [-5.636, 13.378, 11.282], [-0.626, 2.531, 11.282], [12.525, 5.785, 11.282], [2.505, 8.678, 8.814], [6.889, 9.762, 8.814], [3.758, 13.016, 8.814], [8.768, 2.169, 8.814], [5.636, 5.424, 8.814], [-5.01, 10.847, 8.814], [0.0, 0.0, 8.814], [13.151, 3.254, 8.814], [10.02, 6.508, 8.814], [-0.626, 11.932, 8.814], [4.384, 1.085, 8.814], [1.252, 4.339, 8.814], [-1.879, 7.593, 8.814], [-1.252, 5.062, 7.198], [3.131, 6.147, 7.198], [0.0, 9.401, 7.198], [-3.131, 12.655, 7.198], [1.879, 1.808, 7.198], [7.515, 7.231, 7.198], [4.384, 10.485, 7.198], [1.252, 13.74, 7.198], [6.262, 2.892, 7.198], [-4.384, 8.316, 7.198], [8.768, 11.57, 7.198], [13.778, 0.723, 7.198], [10.646, 3.977, 7.198]]}}], "notes_on_the_results": {"notes": ["in the first cell, the atoms of the sheet's lowest plane lie from 2.66 to 3.79 Å over the contact's top plane, and the barriers are means over places that differ by up to 0.04 eV", "in the second cell, the atoms of the sheet's lowest plane lie from 2.65 to 3.79 Å over the contact's top plane, and the barriers are means over places that differ by up to 0.04 eV"]}, "run_times": ["starting structure from the learned potential PET-MAD, 2 runs (110 to 136 atoms): 54 to 74 s each on 16 vCPUs (AMD EPYC).", "r²SCAN+rVV10 relaxation in our DFT code, 2 runs (110 to 136 atoms): 1,053 to 1,649 s each on 60 vCPUs (AMD EPYC, Intel Xeon).", "r²SCAN+rVV10 single point in our DFT code, 2 runs (110 to 136 atoms): 225 to 417 s each on 60 vCPUs (Intel Xeon).", "r²SCAN+rVV10 single points on the whole and its two parts in our DFT code, 2 runs (110 to 136 atoms): 213 to 644 s each on 60 vCPUs (Intel Xeon)."]}